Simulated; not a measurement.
{"formula": "Bi2MgHfO6", "space_group": "P2_1/c", "property": "core-level binding energy in X-ray photoemission", "of": {"line": "O 1s"}, "method": {"name": "HSE06 without the valence electrons' spin–orbit coupling, with a core electron taken out of one atom in a supercell of 80 atoms, and the valence electrons relaxed (ΔSCF)", "program": "dft", "known_error": "In our tests without moments, this calculation in HSE06 missed 25 measured lines of B to Ti by 0.45 eV on average, mostly on the low side."}, "notes": ["The hole leaves the supercell charged. The DFT code adds 0.36 eV for its periodic images, with the electrons' permittivity of 5.5 to 5.8 that it gives in r²SCAN.", "Counted from the valence band's top, an energy tells as much of that top as of the atom's charge, and a spectrum that is counted from the Fermi level would lie higher.", "The sites of O are numbered as the structure lists them, and a value without a site is the mean over its atoms.", "The energies are the calculation's own, with no measured line to set their scale. In the supercell, the DFT code's search for a lower state of the electrons was off. Satellites, vibrations and surfaces are left out.", "The remaining notes are on the crystal's structure and ground state.", "With spin–orbit coupling a gap in r²SCAN is usually too narrow, so it needn't be nearer the real one than the gap without."], "values": {"binding_energy_from_the_valence_band_top_eV": 526.91, "binding_energy_from_the_valence_band_top_by_site_eV": {"O1": 526.85, "O2": 526.88, "O3": 527.01}, "counted_from": "the valence band's top"}, "structure": {"cell": {"a": 5.535, "b": 5.847, "c": 9.692, "beta": 124.5}, "sites": [["Bi", "4e", 0.241, 0.0409, 0.7506], ["Mg", "2a", 0, 0, 0], ["Hf", "2d", 0.5, 0, 0.5], ["O", "4e", 0.1339, 0.1878, 0.4473], ["O", "4e", 0.2653, 0.6951, 0.4455], ["O", "4e", 0.3642, 0.0343, 0.2507]], "relaxed_in": "r²SCAN", "starting_structure": "a calculated one from the Alexandria database"}, "ground_state": {"method": "r²SCAN", "program": "dft", "energy_above_hull_meV_per_atom": 48, "magnetic_order": "none"}, "notes_on_the_results": {"notes": ["The same calculation in plain r²SCAN gives a mean of 528.10 eV. Part of that difference is the core's own, and alike in all of the element's crystals.", "The remaining notes are on the crystal's structure and ground state.", "Without spin–orbit coupling, a wide gap in r²SCAN of an oxide of Bi is typically within about 10% of the measured edge of absorption."]}, "run_times": {"this_property": ["HSE06 single point (20 atoms, 16 k-points): 24 s on 16 vCPUs (Intel Xeon).", "r²SCAN DFPT permittivity and Born charges with their ground state (20 atoms, 36 k-points, further k-points of its own for the field's response): 15 s on 16 vCPUs (AMD EPYC).", "pydefect, image-charge correction: 2 s on 4 vCPUs (AMD EPYC).", "HSE06 ΔSCF core-level binding energy from a ground state and a spin-polarised core-hole run, 3 runs (80 atoms, 4 k-points): 26 to 37 min each on 32 vCPUs (Intel Xeon), summing to 94 min.", "r²SCAN single point (20 atoms, 16 k-points): 5 s on 4 vCPUs (AMD EPYC).", "r²SCAN ΔSCF core-level binding energy from a ground state and a spin-polarised core-hole run, 3 runs (80 atoms, 4 k-points): 2.9 to 3.6 min each on 16 vCPUs (Intel Xeon), summing to 9.6 min.", "Together these used 53 vCPU-hours."]}}